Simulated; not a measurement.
{"property": "migration barrier of a dopant or an impurity", "host": "CaF2", "host_structure": "fluorite-type", "guest": "He", "defect": "interstitial He", "charge": 0, "unpaired_electrons": 0, "choice_of_charge": "Only this charge was tried. It needn't be the stable one at a given Fermi level.", "definition": "The highest point of the lowest path that was found on which the guest can travel without end in at least one direction, counted from the defect's lowest form (a form is a relaxed local minimum), at a fixed charge and spin. As for diffusion in equilibrium, the path needn't pass through that form, though a guest that starts there has to get out of it first. The guest may take a host atom's site while that atom stays beside it (within 3.3 Å for the lowest form, unless the path has a lower one, and about 4.7 Å on the way, or 0.3 Å more in the larger cell). It leaves out the energy to form the defect, and any trapping at others.", "method": "Plane-wave PAW DFT in our DFT code, on the host's r²SCAN lattice, with the supercell fixed and all atoms free. Forms were relaxed from many starts and joined by climbing-image elastic bands, in r²SCAN at 420 eV, in 81 sites with one mean-value k-point. The search then went on from its low forms and hops in 324 sites with the Γ point. In all it took 28 relaxations and 8 bands in r²SCAN. r²SCAN's barrier is from single points on the deciding structures, at 520 eV with one mean-value k-point. HSE06's adds to each of those the change from r²SCAN to HSE06 in the 81-site cell, where both relaxed the forms and the bands. HSE06 had no search of its own. The barrier has no spin polarisation. Single points at 420 eV, with the searches' k-points, then tested the lowest form and the highest saddle against r²SCAN's triplet and, if that lay under 2.5 eV above, against a start with opposite spins. Warnings about magnetism can come from those. There is no zero-point, thermal, spin–orbit or added dispersion term.", "known_errors": "Against measured barriers of interstitials, r²SCAN missed 13 in covalent semiconductors, mostly silicon, by 0.11 eV on average (at worst 0.75 too low); 5 of H, Li and He in TiO₂, SnO₂ and In₂O₃ by 0.42 eV on average (at worst 1.15 too low); and 10 loosely measured ones, most in nitrides, by 0.43 eV on average (at worst 1.15 too low). HSE06 did about as well. None was of a halogen or in HfO₂, ZrO₂ or Al₂O₃, and a measured barrier can include trapping or be along a harder direction. The search can miss a lower form or path. A second one, with other random starts and twice the effort, moved 3 of 97 barriers by over 0.1 eV. VASP, on the same structures, came within 0.02 eV of 18 r²SCAN barriers of closed-shell defects in hosts with a gap, on average, and 0.11 at worst.", "migration_barrier_eV": {"r2SCAN": 1.55, "HSE06": 1.52}, "r2SCAN_barrier_is_for_travel": "in all three dimensions", "directions": {"about": "These are r²SCAN's as relaxed, and those by extent count from form A. Directions and planes are in the conventional cell, and stand for their equivalents, which together may span more dimensions than one path does. All but the lowest had a lighter search, and so are upper bounds.", "r2SCAN_barriers_by_extent_of_travel_eV": {"in all three dimensions": 1.55}}, "path": {"about": "Structures and energies here are r²SCAN's as relaxed, before the final single points, and energies count from form A. A letter stands for all of a form's copies by symmetry, and a hop may be taken either way. Up to five of the lowest forms are listed, with those on the path. Other atoms than those named may lie well off their sites.", "forms": {"A": {"r2SCAN_energy_eV": 0.0, "is": "He between the sites. Nearest to the guest are 8 F at 2.38 Å and 6 Ca at 2.73 Å."}}, "hops": [{"hop": 1, "between": ["A", "A"], "largest_moves": "He by 3.9 Å", "r2SCAN_energies_along_it_eV": [0.0, 0.31, 0.94, 1.45, 1.55, 1.52, 1.23, 0.77, 0.18, 0.0], "is_the_highest": true}], "a_sequence_of_hops_that_repeats": [1], "at_the_highest_saddle": "Nearest to the guest are 1 F at 2.01 Å, 1 Ca at 2.07 Å and 3 F at 2.24 to 2.32 Å."}, "r2SCAN_as_relaxed_by_sites_in_the_supercell_eV": {"81": 1.59, "324": 1.55, "81, for the larger cell's form and saddle": 1.59}, "structures": {"about": "The cells are the host's r²SCAN ones. The atoms are those within 4.5 Å of the guest, in Å from it, as r²SCAN relaxed them. The saddle needn't lie beside the lowest form.", "space_group": "Fm-3m (225)", "conventional_cell_ang": [[5.439, 0.0, 0.0], [0.0, 5.439, 0.0], [0.0, 0.0, 5.439]], "supercell_ang": [[0.0, 0.0, 16.316], [16.316, 0.0, 0.0], [0.0, 16.316, 0.0]], "lowest_form": ["He 0.00 0.00 0.00", "F -1.37 1.37 1.37", "F 1.37 1.37 1.37", "F -1.37 1.37 -1.37", "F 1.37 1.37 -1.37", "F -1.37 -1.38 1.37", "F 1.37 -1.38 1.37", "F -1.37 -1.38 -1.37", "F 1.37 -1.38 -1.37", "Ca 0.00 2.73 0.00", "Ca 0.00 0.00 2.73", "Ca -2.73 0.00 0.00", "Ca 2.73 0.00 0.00", "Ca 0.00 0.00 -2.73", "Ca 0.00 -2.73 0.00"], "highest_saddle": ["He 0.00 0.00 0.00", "F 1.07 -1.20 -1.20", "Ca -1.28 1.16 1.15", "F 0.23 -0.35 2.20", "F 0.23 2.20 -0.36", "F -2.27 -0.35 -0.35", "Ca 1.69 -1.81 0.92", "Ca 1.69 0.92 -1.82", "Ca -1.04 -1.81 -1.81", "F 3.15 -0.31 -0.32", "F 0.19 -3.28 -0.31", "F 0.19 -0.31 -3.28", "F 0.21 2.38 2.38", "F -2.50 -0.33 2.38", "F -2.50 2.38 -0.33", "F 2.96 -0.40 2.35", "F 2.96 2.35 -0.40", "F 0.28 -3.08 2.35", "F 0.28 2.35 -3.09", "F -2.47 -3.08 -0.40", "F -2.47 -0.40 -3.08", "Ca 1.61 0.98 3.68", "Ca 1.61 3.68 0.97", "Ca -1.09 -1.73 3.68", "Ca -1.09 3.68 -1.74", "F -2.55 2.43 2.43", "Ca -3.79 -1.73 0.97", "Ca -3.79 0.98 -1.74", "F 3.03 -3.14 -0.38", "F 3.03 -0.37 -3.15", "F 2.96 2.33 2.33", "F 0.26 -3.15 -3.15"]}, "warnings_in_any_run_including_those_set_aside": {"cutoff_below_recommended": "The cutoff of 420 eV is below the recommended 700 eV.", "lost_moment": "An atom or the cell lost its initial magnetic moment."}, "run_times": ["a first look at one charge, with several r²SCAN relaxations side by side, in our DFT code (82 atoms): 92 s on 16 vCPUs (AMD EPYC).", "a stretch of the search, which is many r²SCAN relaxations and elastic bands, in our DFT code, 2 runs (82 to 325 atoms): 827 to 1,434 s each on 16 vCPUs (AMD EPYC).", "r²SCAN single point, in our DFT code, 2 runs (82 atoms): 18 to 30 s each on 16 vCPUs (AMD EPYC).", "r²SCAN single point, at the higher cutoff and on the finer mesh, in our DFT code, 2 runs (325 atoms): 238 to 309 s each on 16 vCPUs (AMD EPYC, Intel Xeon).", "relaxations in r²SCAN and then in HSE06, in our DFT code (82 atoms): 166 s on 16 vCPUs (AMD EPYC).", "elastic bands in r²SCAN and then in HSE06, with their ends' relaxations, in our DFT code (82 atoms): 673 s on 16 vCPUs (AMD EPYC).", "HSE06 single point, in our DFT code (82 atoms): 178 s on 16 vCPUs (AMD EPYC).", "r²SCAN single points that test a closed shell against spin-polarised states, in our DFT code, 3 runs (82 to 325 atoms): 65 to 429 s each on 16 vCPUs (AMD EPYC)."]}